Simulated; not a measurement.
{"formula": "Ba2ZrTaO6", "space_group": "Fm-3m", "property": "surface energy and work function", "of": {"face": "(1 1 1)", "termination": "half a plane of Zr, with BaO3 at 1.22 Å beneath it as cut"}, "method": {"name": "r²SCAN on a slab", "program": "dft", "known_error": "In our r²SCAN tests, work functions were 0.2 eV too low on average and up to 0.7 (37 faces of 16 crystals), and five elements' mean surface energies within 21% of measurement; compounds' are untested."}, "notes": ["The surface stress is rough: in our test on one face of a metal, it went from 0.8 to 1.9 N/m with the mesh and the thickness.", "The cut leaves half of one plane on each side, and a face that ends in a whole plane can have very different values.", "The cut breaks 20.1 Ba–O (2.93 Å) and 10.1 Zr–O (2.13 Å) bonds per nm², for the two new faces together.", "The slab is bare and stoichiometric. A learned potential (PET-OMat) chose its cut and starting positions, from which r²SCAN relaxed it. A reconstruction may have been missed, and no other thickness was tried.", "The values leave out spin–orbit coupling."], "caution": "Some of these results are doubtful; see the notes after them.", "structure": {"cell": {"a": 8.297}, "sites": [["Ba", "8c", 0.25, 0.25, 0.25], ["Zr", "4a", 0, 0, 0], ["Ta", "4b", 0.5, 0.5, 0.5], ["O", "24e", 0.2561, 0, 0]], "relaxed_in": "r²SCAN", "starting_structure": "a calculated one from the Open Quantum Materials Database", "slab": {"atoms": 60, "thickness_A": 14.4, "surface_cell": {"a": 5.87, "b": 10.16, "gamma": 90.0}}}, "values": {"surface_energy_J_per_m2": 1.5, "work_function_eV": 3.2, "tensile_surface_stress_averaged_over_directions_N_per_m": -0.7, "outer_atoms_move_out_from_slab_middle_A": {"Zr": -0.35}}, "ground_state": {"method": "r²SCAN", "program": "dft", "energy_above_hull_meV_per_atom": 15, "magnetic_order": "none"}, "notes_on_the_results": {"notes": ["Those differ slightly, which adds to the error of any difference between the runs, and can by itself fail a check."]}, "run_times": {"this_property": ["The learned potential PET-OMat, first guess at the structure, which DFT may not use (10 atoms): 11 s on 4 vCPUs (AMD EPYC).", "The learned potential PET-OMat, screening and relaxations of candidate slabs, 3 runs (at most 112 atoms): from 46 s (1 face) to 2.7 min (8 faces) on 16 vCPUs, summing to 4.6 min.", "r²SCAN relaxation in a fixed cell (30 atoms, 49 k-points, cell with vacuum, 5 steps): 2.7 min on 16 vCPUs (Intel Xeon).", "r²SCAN single point (30 atoms, 100 k-points, cell with vacuum): 65 s on 16 vCPUs (Intel Xeon).", "r²SCAN single point, 2 runs (10 atoms): 71 s (1,600 k-points) and 2.4 min (1,610 k-points) on 4 vCPUs (Intel Xeon).", "r²SCAN single point, 5 runs: from 41 s (40 atoms, 70 k-points, cell with vacuum) to 2.2 min (60 atoms, 60 k-points, cell with vacuum) on 16 vCPUs (Intel Xeon), summing to 6.7 min.", "r²SCAN relaxation in a fixed cell, 4 runs (cell with vacuum): from 16 s (30 atoms, 49 k-points, 6 steps) to 52 s (60 atoms, 28 k-points, 7 steps) on 16 vCPUs, summing to 2.3 min.", "Together these used 4.9 vCPU-hours.", "These runs were for 5 cuts of its faces together."]}}